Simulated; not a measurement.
{"title": "A matched pair for the selective deposition of Mo: MoOCl₄, with Si(nPr)(OMe)₃ as the inhibitor, on Mo(110) and on SiO₂", "precursor": "MoOCl₄ [tetrachlorooxomolybdenum]", "inhibitor": "Si(nPr)(OMe)₃ [trimethoxy(propyl)silane]", "co-reactant": "H₂ [hydrogen]", "series": ["Selective deposition: each precursor, after Si(nPr)(OMe)₃ [trimethoxy(propyl)silane], on two surfaces. The first is bare Mo(110), and the second is amorphous SiO₂ with 4.1 OH per nm²", "Selective deposition: MoOCl₄ [tetrachlorooxomolybdenum], after each inhibitor, on two surfaces. The first is bare Mo(110), and the second is amorphous SiO₂ with 4.1 OH per nm²"], "method": "Plane-wave PAW DFT, on periodic slabs. Learned potentials quenched any glass and proposed the poses and paths, and r²SCAN+rVV10 refined the lowest, so it gives the structures, bond lengths and charges. The other functionals' energies are single points on those structures, with hybrids only where the slab has a gap. A lower pose or path may exist, and only a few sorts of first reaction were searched. On a layer those were up to three sorts at what is left of the surface, and one attack on the inhibitor.", "known_errors": "Such calculations failed our test of whether they predict a measured selectivity. A kinetic rule, which we fixed beforehand, turned their energies into a call of growth on one surface, on the other, or with no selectivity. It was right for 22 of 50 published cases (44%), where always saying “no selectivity” is right for 25. Of the 25 selective cases it got 6 and had 3 backwards, and it called 9 of the other 25 selective. Where all the functionals agreed it was right for 19 of 38. On 24 further cases it got 11, as does that same guess. This tests the slabs, the energies and that rule together, and says nothing of any one energy's accuracy. The simpler comparisons of rates that are given here weren't tested themselves, and neither they nor the methods' agreement should be read as a forecast of whether or where a film grows. Each surface is one small, ideal patch, which is taken to stay as it is. A rate is that of the most reactive site that was found, however scarce, so a face with few such sites can seem as reactive as one with many. Steps, grain boundaries, dirt, later reactions, the precursor's decomposition in the gas and the growth of nuclei are left out, so a ratio of first steps' rates isn't a film's selectivity. This method's transition states missed our check against measurements: r²SCAN+rVV10 put 18 of 19, mostly of small molecules on silicon and metals, lower against the gas than experiments do, and was off by 0.38 eV on average (76% of their mean size, or 3.7 decades in a rate at 250 °C), and rev-vdW-DF2 by 0.30 eV (59%). A second check judged r²SCAN+rVV10's mean errors by pass marks that we fixed beforehand. Its measurements are mostly of small molecules, and its desorptions mostly of weakly bound ones, near 200 K. The 55 free-energy barriers to desorption from metals were 22% off, mostly too high, which passes, but is no better than guessing one value for all (rev-vdW-DF2 was 30% off, mostly too low, and misses). Without Au and Ag r²SCAN+rVV10's error is 32%, which would miss. The 31 on bare oxides and graphite were 18% off, which passes (rev-vdW-DF2 was 29% off, and misses). The 20 prefactors of desorption were 1.5 decades off, mostly too high, which only just passes, but is no better than guessing one value for all. The 16 free-energy barriers to a first reaction on metals were 26% off, mostly too low, which misses (rev-vdW-DF2 was 26% off, mostly too low, and misses). The 14 free-energy barriers to a layer's decomposition on metals were 51% off, mostly too high, which misses, and is no better than guessing one value for all (rev-vdW-DF2 was 50% off, and misses). The worst was four times too high, in a perfect layer that left its fragments no free site, and 3 more layers gave no value. The 10 chances that a precursor reacts at a collision were 4.2 decades off, too high in 8, which misses, and is no better than guessing one value for all (rev-vdW-DF2 was 4.0 decades off, too high in 8, and misses). About half of those references are our estimates from the dose that saturates a face, whereas the calculation is for its best site. The 12 chances that H₂ or CH₄ reacts at a collision with a metal were 1.6 decades off, too high in 12, which passes (rev-vdW-DF2 was 1.0 decades off, too high in 10, and passes). The 43 full layers' densities were 27% off, which misses. On metals the outcome was right for 42 of 43 molecules that react on heating, and 18 of 27 that leave whole, which misses. Another 5 of its slowest cases hadn't ended. No rate was checked for a precursor of Mo, Ru or Hf, on a native oxide, or for any precursor on a layer. The SiO₂ slab isn't in its lowest form. The values here count from the slab as it was prepared, unless they say otherwise.", "definitions": "Energies are electronic ones, in eV, with no zero-point term. A binding energy, a top and a reaction energy count from the surface and the molecule apart, and are negative where they lie lower. A reaction's top is its highest saddle, or what stands in for one, and its products may lie higher still. Its barrier is that top above the whole molecule's bound state, as it's given. No barrier was searched between that state and the gas or a path's start, so the desorption barrier is taken as the binding's size. A reaction's values are those of the site where its path was followed, and its product may lie lower at another. A table of the fastest reaction's rates takes each method's own fastest at each temperature. But on a layer each reaction's way in from the gas was followed too, and gives the top where it's the harder step. A layer's loss counts from the intact layer, with any co-reactant apart. It's that of one of the better-held molecules, so a weaker one may go sooner, and the last ones later. A method that has no value for it is given r²SCAN+rVV10's in the fates. Those and the uptakes are a freshly dosed layer's, before any co-reactant. A star marks what is bound to the surface, and ·H a molecule or ligand that has taken up a hydrogen.", "rates": {"about": "Rates are by transition-state theory, from each named method's energies on r²SCAN+rVV10's structures, with a value for each temperature. The spread is the range of the methods' logarithms. rev-vdW-DF2 and optB88-vdW are close kin, so their agreement shows little. Gases are ideal, with their translation, rigid rotation, symmetry number and spin. Calculated vibrations are r²SCAN+rVV10's harmonic ones, of the whole molecule and of the surface's light atoms that it engages. A small imaginary one counts as real, and any under 50 cm⁻¹ is raised to that. Vibrations from the clean face are r²SCAN+rVV10's harmonic ones for the same sort of state without the inhibitor, so they leave out any entropy that crowding takes. Estimated vibrations come from a rule of ours, which turns a gas's rigid motions into soft vibrations and is fitted to calculated ones, so their prefactors are only typical ones. On 919 calculated states, most of them outside that fit, it misses the free energy's thermal part by 12% on average (about 13-fold in a rate at 280 °C), and by far more with bulky ligands, so it's shifted to match a like calculated state where there is one. Every site is taken to cover 0.2 nm², to match the calculated one, to ignore its neighbours and to trap each molecule that strikes it while it's empty. Desorption follows from that by detailed balance. “At once” marks a constant over kT/h, about 10¹³ s⁻¹, where this theory fails and no spread is given. A reaction's rate is how fast an unreacted site is converted for good, if that were its only reaction. A product can fall back until its by-product leaves, or until a further step uses it up, which is assumed to take a second. Only the time that a site spends unreacted is counted, so a rate can exceed that step's. A reaction with no barrier, whose product lies below the bound molecule, is taken straight from the gas, with no wait as that molecule, so its rate is an upper limit. A layer's group that leaves as a molecule counts as lost only once it's in the gas. An H atom that splits off an arriving molecule on a metal is assumed not to return. The rate includes the wait for a molecule, so it can't exceed the collisions, and methods that all reach that limit may still differ on the barrier. Tunnelling, other conformers and a weakly bound molecule's free gliding are left out, so the spread isn't the whole error. These are single steps on an ideal face, and not rates of growth.", "celsius": [250, 400, 550], "pressures_Pa": {"precursor": 10, "inhibitor": 100, "co-reactant": 100}}, "surfaces": {"Mo(110)": {"is": "bare Mo(110)", "work_function_eV": {"r²SCAN+rVV10": 4.74}}, "SiO₂": {"is": "amorphous SiO₂ with 4.1 OH per nm²", "note": "This is one patch of 1.5 nm² of one glass, whose sites differ from each other and from other patches'. It has strained small rings, and hollows about 5 Å deep.", "slab's_band_edges_from_the_vacuum_eV": {"r²SCAN+rVV10": {"highest_filled": -8.15, "lowest_empty": -1.93}, "HSE06-D3(BJ)": {"highest_filled": -9.09, "lowest_empty": -1.75}}}}, "precursor_on_the_clean_surfaces": {"Mo(110)": {"cell": "1.12 nm², 64 atoms before the gas, 3×3 k-points and 540 eV", "doubts": ["Some of these results are doubtful; see the notes after them."], "whole_molecule": "No adsorbed state in which it stays whole is given.", "fastest_reaction_by_r²SCAN+rVV10_at_400_C": {"equation": "MoOCl₄ → MoOCl₃* + Cl*", "doubts": ["Some of these results are doubtful; see the notes after them."], "sort": "scission of its Mo–Cl bond", "bader_charge_of_the_gas's_atoms_at_its_end_e": -2.13, "reaction_energy_eV": {"r²SCAN+rVV10": -7.1, "rev-vdW-DF2": -6.48, "optB88-vdW": -6.42, "spread": "0.68 eV (10%)"}, "vibrations": "calculated", "notes_on_the_results": {"doubts": ["No barrier was found on the path to its product, so its rate is an upper limit."]}}, "log10_rate_of_the_fastest_reaction_per_site_per_second": {"r²SCAN+rVV10": [4.2, 4.1, 4.1], "rev-vdW-DF2": [4.2, 4.1, 4.1], "optB88-vdW": [4.2, 4.1, 4.1], "spread": [0.0, 0.0, 0.0]}, "other_reactions": [{"equation": "MoOCl₄ → MoCl₄* + O*", "doubts": ["Some of these results are doubtful; see the notes after them."], "r²SCAN+rVV10": {"top_eV": -6.28, "reaction_energy_eV": -8.04}, "notes_on_the_results": {"doubts": ["Its saddle is DFT's version of a proposed path's top, and wasn't joined to the reactants and the product, so a higher one may lie on the way.", "Its reaction energy is that of a lower form of the product, to which no way was calculated."]}}], "notes_on_the_results": {"doubts": ["No bound state of the whole molecule was found.", "The search for poses also met a reacted state (MoOCl₄ → MoOCl* + Cl* + Cl* + Cl*) at about -8.4 eV in r²SCAN+rVV10, below the bound molecule and every product on the surface that is given. No path to it is given, so the molecule may be held more firmly than these values and rates suggest."]}}, "SiO₂": {"cell": "1.45 nm², 101 atoms before the gas, 1×1 k-points and 540 eV", "whole_molecule": {"held_by": "1 bond between its Mo and the face's O and 1 hydrogen bond between its Cl and the face's H", "shortest_distances_Å": {"its Mo to the face's O": 2.42, "its Cl to the face's H": 2.36}, "its_most_stretched_bond": "Mo–Cl, by 4%", "bader_charge_of_the_bound_molecule_e": -0.02, "binding_energy_eV": {"r²SCAN+rVV10": -0.96, "rev-vdW-DF2": -0.78, "optB88-vdW": -0.95, "HSE06-D3(BJ)": -0.97, "ωB97M-V": -0.99, "spread": "0.21 eV (22%)"}, "vibrations": "calculated", "desorption": {"log10_prefactor_per_second_at_400_C": 17.2, "log10_rate_constant_per_second": {"r²SCAN+rVV10": [9.2, 11.0, 12.1], "rev-vdW-DF2": [10.9, 12.3, 13.2], "optB88-vdW": [9.3, 11.0, 12.1], "HSE06-D3(BJ)": [9.0, 10.9, 12.0], "ωB97M-V": [8.9, 10.7, 11.9], "spread": [2.0, 1.6, 1.3]}}}, "fastest_reaction_by_r²SCAN+rVV10_at_400_C": {"equation": "O–H* + MoOCl₄ → O–MoOCl₃* + HCl", "doubts": ["Some of these results are doubtful; see the notes after them."], "sort": "exchange of its Cl with the face's O–H", "lengths_at_its_top_Å": {"O–Mo, forming": 3.18}, "barrier_eV": {"r²SCAN+rVV10": 0.66, "rev-vdW-DF2": 0.58, "optB88-vdW": 0.61, "HSE06-D3(BJ)": 0.63, "ωB97M-V": 0.68, "spread": "0.10 eV (15%)"}, "top_eV": {"r²SCAN+rVV10": -0.3, "rev-vdW-DF2": -0.2, "optB88-vdW": -0.33, "HSE06-D3(BJ)": -0.34, "ωB97M-V": -0.31, "spread": "0.14 eV (47%)"}, "reaction_energy_with_the_by_product_in_the_gas_eV": {"r²SCAN+rVV10": 0.03, "rev-vdW-DF2": 0.08, "optB88-vdW": -0.03, "HSE06-D3(BJ)": -0.04, "ωB97M-V": -0.06, "spread": "0.14 eV"}, "the_same_with_the_product_settled_to_a_lower_form_which_the_rates_do_not_use_eV": {"r²SCAN+rVV10": -0.5, "rev-vdW-DF2": -0.35, "optB88-vdW": -0.5, "HSE06-D3(BJ)": -0.54, "ωB97M-V": -0.63, "spread": "0.28 eV (56%)"}, "desorption_barrier_of_the_by_product_eV": {"r²SCAN+rVV10": 0.5, "rev-vdW-DF2": 0.4, "optB88-vdW": 0.44, "HSE06-D3(BJ)": 0.42, "ωB97M-V": 0.36, "spread": "0.14 eV (28%)"}, "vibrations": "calculated", "log10_prefactor_per_second_at_400_C": 13.0, "notes_on_the_results": {"doubts": ["Its top is that of an earlier step, on the one way that DFT traced back from its path's start, and another way might be lower."]}}, "log10_rate_of_the_fastest_reaction_per_site_per_second": {"r²SCAN+rVV10": [1.4, 1.0, 0.8], "rev-vdW-DF2": [0.5, 0.3, 0.2], "optB88-vdW": [1.8, 1.3, 1.0], "HSE06-D3(BJ)": [1.9, 1.4, 1.1], "ωB97M-V": [1.6, 1.1, 0.9], "spread": [1.4, 1.1, 0.9]}, "other_reactions": [{"equation": "O–H* + MoOCl₄ → O–MoCl₄(OH)*", "doubts": ["Some of these results are doubtful; see the notes after them."], "r²SCAN+rVV10": {"top_eV": -0.11, "reaction_energy_eV": -0.13}, "notes_on_the_results": {"doubts": ["At 400 °C its product mostly falls back.", "Its product is only a shoulder just past the saddle, and no settled form of it was found."]}}]}}, "inhibitor_on_the_clean_surfaces": {"Mo(110)": {"cell": "1.12 nm², 64 atoms before the gas, 3×3 k-points and 540 eV", "doubts": ["Some of these results are doubtful; see the notes after them."], "whole_molecule": {"held_by": "2 bonds between its Si and the face's Mo and 4 bonds between its O and the face's Mo", "shortest_distances_Å": {"its Si to the face's Mo": 2.6, "its O to the face's Mo": 2.15}, "its_most_stretched_bond": "Si–O, by 22%", "bader_charge_of_the_bound_molecule_e": -0.93, "binding_energy_eV": {"r²SCAN+rVV10": -2.03, "rev-vdW-DF2": -1.76, "optB88-vdW": -1.78, "spread": "0.27 eV (13%)"}, "vibrations": "calculated", "desorption": {"log10_prefactor_per_second_at_400_C": 21.2, "log10_rate_constant_per_second": {"r²SCAN+rVV10": [2.4, 6.6, 9.3], "rev-vdW-DF2": [5.0, 8.6, 10.9], "optB88-vdW": [4.8, 8.5, 10.8], "spread": [2.6, 2.0, 1.6]}}}, "fastest_reaction_by_r²SCAN+rVV10_at_400_C": {"equation": "Si(nPr)(OMe)₃ → SiC₅H₁₃O₂* + CH₂O* + H*, in which further bonds part too", "doubts": ["Some of these results are doubtful; see the notes after them."], "sort": "scission of one of its C–H bonds", "lengths_at_its_top_Å": {"C–H, parting": 1.49}, "bader_charge_of_the_gas's_atoms_at_its_end_e": -1.97, "barrier_eV": {"r²SCAN+rVV10": 0.44, "rev-vdW-DF2": 0.41, "optB88-vdW": 0.47, "spread": "0.06 eV (14%)"}, "top_eV": {"r²SCAN+rVV10": -1.59, "rev-vdW-DF2": -1.36, "optB88-vdW": -1.31, "spread": "0.28 eV (18%)"}, "reaction_energy_eV": {"r²SCAN+rVV10": -3.41, "rev-vdW-DF2": -3.03, "optB88-vdW": -2.95, "spread": "0.46 eV (13%)"}, "vibrations": "calculated and estimated", "log10_prefactor_per_second_at_400_C": 13.3, "notes_on_the_results": {"doubts": ["Bonds other than its own changed too, and the energies include that.", "Its reaction energy is that of a lower form of the product, to which no way was calculated."]}}, "log10_rate_of_the_fastest_reaction_per_site_per_second": {"r²SCAN+rVV10": [5.3, 5.2, 5.2], "rev-vdW-DF2": [5.3, 5.2, 5.0], "optB88-vdW": [5.3, 5.2, 4.9], "spread": [0.0, 0.0, 0.3]}, "other_reactions": [{"equation": "Si(nPr)(OMe)₃ → Si(nPr)(OMe)₂* + OMe*", "doubts": ["Some of these results are doubtful; see the notes after them."], "r²SCAN+rVV10": {"top_eV": -2.22, "reaction_energy_eV": -3.01}, "notes_on_the_results": {"doubts": ["Another proposed path, which might be lower, came to nothing in DFT.", "Its reaction energy is that of a lower form of the product, to which no way was calculated."]}}], "notes_on_the_results": {"doubts": ["The bound molecule has a bond far longer than in the gas (Si–O, by 22%), so it's only loosely called whole."]}}, "SiO₂": {"cell": "1.45 nm², 101 atoms before the gas, 1×1 k-points and 540 eV", "whole_molecule": {"held_by": "2 hydrogen bonds between its O and the face's H", "shortest_distances_Å": {"its O to the face's H": 1.68}, "bader_charge_of_the_bound_molecule_e": 0.07, "binding_energy_eV": {"r²SCAN+rVV10": -1.42, "rev-vdW-DF2": -1.36, "optB88-vdW": -1.7, "HSE06-D3(BJ)": -1.54, "ωB97M-V": -1.47, "spread": "0.34 eV (24%)"}, "vibrations": "calculated", "desorption": {"log10_prefactor_per_second_at_400_C": 20.3, "log10_rate_constant_per_second": {"r²SCAN+rVV10": [7.8, 10.6, 12.4], "rev-vdW-DF2": [8.5, 11.1, 12.8], "optB88-vdW": [5.2, 8.5, 10.7], "HSE06-D3(BJ)": [6.7, 9.7, 11.6], "ωB97M-V": [7.4, 10.3, 12.1], "spread": [3.3, 2.6, 2.1]}}}, "fastest_reaction_by_r²SCAN+rVV10_at_400_C": {"equation": "O–H* + Si(nPr)(OMe)₃ → O–Si(nPr)(OMe)₂* + MeOH", "sort": "exchange of its OMe with the face's O–H", "lengths_at_its_top_Å": {"O–H, parting": 1.36, "Si–O, parting": 1.78, "H–O, forming": 1.08, "Si–O, forming": 2.09}, "barrier_eV": {"r²SCAN+rVV10": 1.37, "rev-vdW-DF2": 1.32, "optB88-vdW": 1.45, "HSE06-D3(BJ)": 1.47, "ωB97M-V": 1.46, "spread": "0.15 eV (11%)"}, "top_eV": {"r²SCAN+rVV10": -0.06, "rev-vdW-DF2": -0.04, "optB88-vdW": -0.26, "HSE06-D3(BJ)": -0.07, "ωB97M-V": -0.01, "spread": "0.25 eV"}, "reaction_energy_with_the_by_product_in_the_gas_eV": {"r²SCAN+rVV10": -0.9, "rev-vdW-DF2": -0.85, "optB88-vdW": -1.02, "HSE06-D3(BJ)": -1.0, "ωB97M-V": -0.91, "spread": "0.17 eV (19%)"}, "desorption_barrier_of_the_by_product_eV": {"r²SCAN+rVV10": 0.4, "rev-vdW-DF2": 0.32, "optB88-vdW": 0.43, "HSE06-D3(BJ)": 0.33, "ωB97M-V": 0.39, "spread": "0.11 eV (27%)"}, "vibrations": "calculated", "log10_prefactor_per_second_at_400_C": 12.0}, "log10_rate_of_the_fastest_reaction_per_site_per_second": {"r²SCAN+rVV10": [-3.2, -3.2, -3.2], "rev-vdW-DF2": [-3.3, -3.3, -3.3], "optB88-vdW": [-1.6, -1.7, -2.0], "HSE06-D3(BJ)": [-3.0, -3.1, -3.1], "ωB97M-V": [-3.6, -3.6, -3.5], "spread": [2.0, 1.9, 1.5]}}}, "inhibitor_layers": {"Mo(110)": {"form": "a layer of SiC₅H₁₃O₂ and CH₂O from Si(nPr)(OMe)₃, held by Si–Mo and O–Mo bonds (Si(nPr)(OMe)₃ → SiC₅H₁₃O₂* + CH₂O* + ½ H₂)", "doubts": ["Some of these results are doubtful; see the notes after them."], "molecules_in_the_cell": 3, "molecules_per_nm2": 2.0, "height_Å": 6.0, "bonds_to_the_face_of_its_largest_fragment": {"Si–Mo": {"for_each_molecule": 1.0, "mean_Å": 2.5}, "O–Mo": {"for_each_molecule": 1.7, "mean_Å": 2.25}}, "share_of_the_face_hidden_from_above": 0.97, "widest_opening_from_above_Å": 0.8, "widest_opening_with_one_missing_Å": 4.0, "energy_of_adding_the_first_eV": {"r²SCAN+rVV10": -2.9, "rev-vdW-DF2": -2.66, "optB88-vdW": -2.62, "spread": "0.28 eV (10%)"}, "loss_by_heat": {"equation": "C₅H₁₃O₂Si* → C₃H₇* + C₂H₆O₂Si*", "doubts": ["Some of these results are doubtful; see the notes after them."], "top_eV": {"r²SCAN+rVV10": 0.88, "rev-vdW-DF2": 0.86, "optB88-vdW": 0.97, "spread": "0.11 eV (12%)"}, "reaction_energy_eV": {"r²SCAN+rVV10": 0.28, "rev-vdW-DF2": 0.32, "optB88-vdW": 0.47, "spread": "0.19 eV (68%)"}, "vibrations": "calculated and estimated", "log10_rate_of_crossing_its_top_per_molecule_per_second": {"r²SCAN+rVV10": [5.1, 6.9, 8.1], "rev-vdW-DF2": [5.3, 7.1, 8.2], "optB88-vdW": [4.3, 6.2, 7.5], "spread": [1.0, 0.9, 0.7]}, "notes_on_the_results": {"doubts": ["By r²SCAN+rVV10 at 400 °C its product mostly falls back, so its rate of crossing is an upper limit on its decomposing by this path.", "A stretch of its way has no located saddle, and a higher one may lie there.", "In C₅H₁₃O₂Si* → C₃H₇* + C₂H₆O₂Si* nothing was followed to the gas. Its products lie where the path ended, which may be far above their lowest places. So the molecule may decompose nearly as fast as it crosses that top.", "Its molecules also rest on the face by a fully bonded N, O or S. Scissions at that atom weren't searched, so the layer may go far sooner than this."]}}, "loss_by_H₂": {"equation": "C₅H₁₃O₂Si* + H₂ → C₅H₁₄O₂Si + H*", "doubts": ["An estimate of a top's vibrations is raised by 0.07 eV at 500 K, which is the median excess of the calculated ones in like losses.", "Some of these results are doubtful; see the notes after them."], "top_eV": {"r²SCAN+rVV10": 0.94, "rev-vdW-DF2": 0.93, "optB88-vdW": 0.92, "spread": "0.02 eV (2%)"}, "reaction_energy_with_the_by_product_in_the_gas_eV": {"r²SCAN+rVV10": 1.07, "rev-vdW-DF2": 1.0, "optB88-vdW": 1.25, "spread": "0.25 eV (23%)"}, "vibrations": "calculated and estimated", "log10_rate_per_molecule_per_second": {"r²SCAN+rVV10": [-6.3, -3.9, -2.4], "rev-vdW-DF2": [-6.1, -3.8, -2.3], "optB88-vdW": [-6.0, -3.7, -2.2], "spread": [0.3, 0.2, 0.2]}, "notes_on_the_results": {"doubts": ["Its top has no imaginary vibration among the atoms that were moved, so it's very flat, or needs more of the face to move.", "Its saddle is very loose, or another motion's.", "A path with a saddle 1.15 eV lower was passed over, for its poorer product or its other stages.", "The layer is crowded, in that its weakest molecule gains 1.0 eV less than a lone one in r²SCAN+rVV10. Any one molecule's loss can relieve that, so a fast loss may only thin the layer."]}}, "notes_on_the_results": {"doubts": ["A lone molecule's first product reacted further as DFT relaxed it, and the layer is of what it became. In a crowded layer that might not happen.", "The program warned of the cell with 4 molecules (density in vacuum)."]}}, "SiO₂": {"form": "a layer of SiC₅H₁₃O₂ from Si(nPr)(OMe)₃, held by Si–O bonds, in place of some of the face's H (Si(nPr)(OMe)₃ + H* → SiC₅H₁₃O₂* + CH₄O)", "molecules_in_the_cell": 4, "molecules_per_nm2": 2.8, "height_Å": 4.7, "bonds_to_the_face": {"Si–O": {"for_each_molecule": 1.0, "mean_Å": 1.64}}, "hydrogen_bonds": {"the face's O–H to its O": {"for_each_molecule": 0.2, "mean_Å": 1.66}}, "share_of_the_face_hidden_from_above": 0.97, "widest_opening_from_above_Å": 0.7, "widest_opening_with_one_missing_Å": 4.2, "face's_protons_left_in_the_cell": {"O–H": 2}, "energy_of_adding_the_first_eV": {"r²SCAN+rVV10": -0.97, "rev-vdW-DF2": -0.94, "optB88-vdW": -1.12, "HSE06-D3(BJ)": -1.1, "ωB97M-V": -1.0, "spread": "0.18 eV (19%)"}, "loss_by_heat": {"equation": "C₅H₁₃O₂Si* + H* → C₃H₈ + C₂H₆O₂Si*", "doubts": ["The step C₅H₁₃O₂Si* + H* → C₃H₈ + C₂H₆O₂Si* uses up a cell's 2 remaining acidic H, so by itself it can take at most 2 of its 4 molecules, and only thins the layer.", "Some of these results are doubtful; see the notes after them."], "top_eV": {"r²SCAN+rVV10": 2.6, "rev-vdW-DF2": 2.54, "optB88-vdW": 2.65, "HSE06-D3(BJ)": 2.67, "ωB97M-V": 2.79, "spread": "0.25 eV (10%)"}, "reaction_energy_with_the_by_product_in_the_gas_eV": {"r²SCAN+rVV10": -0.63, "rev-vdW-DF2": -0.66, "optB88-vdW": -0.49, "HSE06-D3(BJ)": -0.66, "ωB97M-V": -0.55, "spread": "0.17 eV (27%)"}, "vibrations": "calculated", "log10_rate_per_molecule_per_second": {"r²SCAN+rVV10": [-11.5, -6.1, -2.7], "rev-vdW-DF2": [-10.9, -5.7, -2.3], "optB88-vdW": [-11.9, -6.5, -3.0], "HSE06-D3(BJ)": [-12.1, -6.6, -3.1], "ωB97M-V": [-13.3, -7.5, -3.8], "spread": [2.4, 1.8, 1.5]}, "notes_on_the_results": {"doubts": ["A stretch of its way has no located saddle, and a higher one may lie there.", "The step C₅H₁₃O₃Si* + H* → C₅H₁₄O₃Si uses up a cell's 2 remaining acidic H, so by itself it can take at most 2 of its 4 molecules, and only thins the layer.", "The layer is crowded, in that its weakest molecule gains 0.3 eV less than a lone one in r²SCAN+rVV10. Any one molecule's loss can relieve that, so a fast loss may only thin the layer."]}}, "loss_by_H₂": {"equation": "C₅H₁₃O₂Si* + H₂ → C₅H₁₄O₂Si + H*", "doubts": ["Some of these results are doubtful; see the notes after them."], "top_eV": {"r²SCAN+rVV10": 2.55, "rev-vdW-DF2": 2.5, "optB88-vdW": 2.57, "HSE06-D3(BJ)": 2.55, "ωB97M-V": 2.64, "spread": "0.14 eV (5%)"}, "reaction_energy_with_the_by_product_in_the_gas_eV": {"r²SCAN+rVV10": 2.1, "rev-vdW-DF2": 1.87, "optB88-vdW": 2.33, "HSE06-D3(BJ)": 1.99, "ωB97M-V": 2.19, "spread": "0.46 eV (22%)"}, "vibrations": "calculated", "log10_rate_per_molecule_per_second": {"r²SCAN+rVV10": [-22.1, -16.5, -12.9], "rev-vdW-DF2": [-21.6, -16.1, -12.6], "optB88-vdW": [-22.2, -16.6, -13.0], "HSE06-D3(BJ)": [-22.1, -16.5, -12.9], "ωB97M-V": [-22.9, -17.1, -13.5], "spread": [1.3, 1.0, 0.9]}, "notes_on_the_results": {"doubts": ["This is of H₂'s binding. No bound state of the whole molecule was found.", "The layer is crowded, in that its weakest molecule gains 0.3 eV less than a lone one in r²SCAN+rVV10. Any one molecule's loss can relieve that, so a fast loss may only thin the layer."]}}, "notes_on_the_results": {"doubts": ["By r²SCAN+rVV10 this form wouldn't be taken up in 100 s at 100 Pa and then stay for a second, between 100 and 300 °C, so the layer may not form."]}}}, "precursor_on_a_full_layer": {"Mo(110)": {"note": "These take the layer as given, though r²SCAN+rVV10 doesn't show it to stay at 250 or 400 or 550 °C.", "cell": "1.54 nm², with 163 atoms in the slab and its layer, 2×2 k-points and a cutoff of 540 eV", "not_searched": ["No further reaction was searched, since in the learned potential the precursor reacts freely with the face itself."], "whole_molecule": {"held_by": "bonding of its Mo to the face's Mo, bonding of its O to the face's Mo and bonding of its Cl to the face's Mo", "shortest_distances_Å": {"its O to the face's Mo": 2.02, "its Mo to the face's Mo": 2.68}, "height_of_its_Mo_above_the_undisturbed_layer's_highest_heavy_atom_Å": -3.3, "bader_charge_of_the_bound_molecule_e": -2.41, "binding_energy_eV": {"r²SCAN+rVV10": -4.06, "rev-vdW-DF2": -3.48, "optB88-vdW": -3.38, "spread": "0.68 eV (17%)"}, "vibrations": "estimated", "desorption": {"log10_prefactor_per_second_at_400_C": 17.6, "log10_rate_constant_per_second": {"r²SCAN+rVV10": [-20.4, -11.9, -6.5], "rev-vdW-DF2": [-14.7, -7.5, -3.0], "optB88-vdW": [-13.8, -6.8, -2.3], "spread": [6.6, 5.1, 4.2]}}}, "fastest_reaction_by_r²SCAN+rVV10_at_400_C": {"equation": "MoOCl₄ → MoOCl₃* + Cl*", "doubts": ["Some of these results are doubtful; see the notes after them."], "sort": "scission of its Mo–Cl bond", "lengths_at_its_top_Å": {"Mo–Cl, parting": 2.46}, "barrier_eV": {"r²SCAN+rVV10": 0.18, "rev-vdW-DF2": 0.14, "optB88-vdW": 0.12, "spread": "0.06 eV (33%)"}, "top_eV": {"r²SCAN+rVV10": -3.89, "rev-vdW-DF2": -3.33, "optB88-vdW": -3.26, "spread": "0.63 eV (16%)"}, "reaction_energy_eV": {"r²SCAN+rVV10": -4.11, "rev-vdW-DF2": -3.43, "optB88-vdW": -3.32, "spread": "0.79 eV (19%)"}, "vibrations": "from the clean face and estimated", "log10_prefactor_per_second_at_400_C": 13.2, "notes_on_the_results": {"doubts": ["By r²SCAN+rVV10 at 400 °C its product mostly falls back, so its rate rests on the assumed further step, and would be higher if that is quicker.", "Its saddle wasn't followed down to the reactants and the products.", "The search moved inhibitors by up to 2.2 Å across the face, and the energies include that. No barrier to those moves was calculated, so the layer may block more than this shows."]}}, "log10_rate_of_the_fastest_reaction_per_site_per_second": {"r²SCAN+rVV10": [0.5, 0.4, 0.3], "rev-vdW-DF2": [-0.5, -0.4, -0.3], "optB88-vdW": [-0.5, -0.4, -0.3], "spread": [1.0, 0.8, 0.6]}}, "SiO₂": {"note": "These take the layer as given, though r²SCAN+rVV10 doesn't show it to stay at 250 or 400 or 550 °C.", "cell": "1.45 nm², with 181 atoms in the slab and its layer, 1×1 k-points and a cutoff of 540 eV", "doubts": ["Some of these results are doubtful; see the notes after them."], "not_searched": ["The clean face's reaction O–H* + MoOCl₄ → O–MoCl₄(OH)* wasn't searched here."], "whole_molecule": {"held_by": "no bond or hydrogen bond, going by distances", "shortest_distances_Å": {"its Cl to an inhibitor's H": 2.87}, "height_of_its_Mo_above_the_undisturbed_layer's_highest_heavy_atom_Å": 1.2, "bader_charge_of_the_bound_molecule_e": -0.02, "binding_energy_eV": {"r²SCAN+rVV10": -0.53, "rev-vdW-DF2": -0.48, "optB88-vdW": -0.67, "HSE06-D3(BJ)": -0.62, "spread": "0.19 eV (36%)"}, "vibrations": "estimated", "desorption": {"log10_rate_constant_per_second": {"r²SCAN+rVV10": [12.8, "at once", "at once"], "rev-vdW-DF2": ["at once", "at once", "at once"], "optB88-vdW": [11.5, 12.7, "at once"], "HSE06-D3(BJ)": [12.0, 13.1, "at once"]}}}, "fastest_reaction_by_r²SCAN+rVV10_at_400_C": {"equation": "O–[C₅H₁₃O₂Si]* + MoOCl₄ → O–MoOCl₃* + [C₅H₁₃O₂Si]Cl, where the inhibitor's group is in square brackets", "sort": "an attack across the Si–O bond that anchors the inhibitor", "lengths_at_its_top_Å": {"Si–O, parting": 2.3, "Si–Cl, forming": 2.33, "Mo–O, forming": 2.01}, "barrier_eV": {"r²SCAN+rVV10": 1.97, "rev-vdW-DF2": 2.05, "optB88-vdW": 1.95, "HSE06-D3(BJ)": 2.09, "spread": "0.14 eV (7%)"}, "top_eV": {"r²SCAN+rVV10": 1.44, "rev-vdW-DF2": 1.57, "optB88-vdW": 1.29, "HSE06-D3(BJ)": 1.47, "spread": "0.28 eV (19%)"}, "reaction_energy_with_the_by_product_in_the_gas_eV": {"r²SCAN+rVV10": 0.91, "rev-vdW-DF2": 0.89, "optB88-vdW": 1.11, "HSE06-D3(BJ)": 0.72, "spread": "0.39 eV (43%)"}, "desorption_barrier_of_the_by_product_eV": {"r²SCAN+rVV10": 0.82, "rev-vdW-DF2": 0.63, "optB88-vdW": 1.02, "HSE06-D3(BJ)": 0.69, "spread": "0.39 eV (48%)"}, "vibrations": "estimated", "log10_prefactor_per_second_at_400_C": 12.4}, "log10_rate_of_the_fastest_reaction_per_site_per_second": {"r²SCAN+rVV10": [-15.3, -12.0, -9.8], "rev-vdW-DF2": [-16.6, -13.0, -10.6], "optB88-vdW": [-13.8, -10.8, -8.9], "HSE06-D3(BJ)": [-15.6, -12.2, -10.0], "spread": [2.8, 2.2, 1.7]}, "other_reactions": [{"equation": "O–H* + MoOCl₄ → O–MoOCl₃* + HCl", "r²SCAN+rVV10": {"top_eV": 2.42, "reaction_energy_with_the_by_product_in_the_gas_eV": 1.21}}], "notes_on_the_results": {"doubts": ["D3's coefficients for Mo switch near these structures, by a step of about 0.11 eV for each such atom, so HSE06-D3(BJ)'s values are less sure."]}}}, "precursor_on_a_layer_with_one_molecule_missing": {"Mo(110)": {"note": "These take the layer as given, though r²SCAN+rVV10 doesn't show it to stay at 250 or 400 or 550 °C.", "cell": "1.54 nm², with 138 atoms in the slab and its layer, 2×2 k-points and a cutoff of 540 eV", "doubts": ["Some of these results are doubtful; see the notes after them."], "not_searched": ["No further reaction was searched, since in the learned potential the precursor reacts freely with the face itself."], "whole_molecule": {"held_by": "bonding of its Mo to the face's Mo, bonding of its O to the face's Mo and bonding of its Cl to the face's Mo", "shortest_distances_Å": {"its O to the face's Mo": 2.0, "its Mo to the face's Mo": 2.56}, "height_of_its_Mo_above_the_undisturbed_layer's_highest_heavy_atom_Å": -3.2, "bader_charge_of_the_bound_molecule_e": -2.41, "binding_energy_eV": {"r²SCAN+rVV10": -6.64, "rev-vdW-DF2": -6.0, "optB88-vdW": -6.04, "spread": "0.64 eV (10%)"}, "vibrations": "estimated", "desorption": {"log10_prefactor_per_second_at_400_C": 17.6, "log10_rate_constant_per_second": {"r²SCAN+rVV10": [-45.1, -31.1, -22.3], "rev-vdW-DF2": [-39.1, -26.4, -18.4], "optB88-vdW": [-39.4, -26.7, -18.6], "spread": [6.0, 4.7, 3.9]}}}, "fastest_reaction_by_r²SCAN+rVV10_at_400_C": {"equation": "MoOCl₄ → MoOCl₃* + Cl*", "doubts": ["Some of these results are doubtful; see the notes after them."], "sort": "scission of its Mo–Cl bond", "reaction_energy_eV": {"r²SCAN+rVV10": -7.64, "rev-vdW-DF2": -6.92, "optB88-vdW": -6.89, "spread": "0.75 eV (10%)"}, "vibrations": "from the clean face and estimated", "notes_on_the_results": {"doubts": ["No barrier was found on the path to its product, so its rate is an upper limit.", "That nothing hinders its way from the gas is the learned potential's finding alone."]}}, "log10_rate_of_the_fastest_reaction_per_site_per_second": {"r²SCAN+rVV10": [4.2, 4.1, 4.1], "rev-vdW-DF2": [4.2, 4.1, 4.1], "optB88-vdW": [4.2, 4.1, 4.1], "spread": [0.0, 0.0, 0.0]}, "other_reactions": [{"equation": "MoOCl₄ → its products* (Mo–Cl parted)", "doubts": ["Some of these results are doubtful; see the notes after them."], "r²SCAN+rVV10": {"reaction_energy_eV": -7.67}, "notes_on_the_results": {"doubts": ["No barrier was found.", "That nothing hinders its way from the gas is the learned potential's finding alone."]}}], "notes_on_the_results": {"doubts": ["The search took the layer to a lower form. Relaxed alone in r²SCAN+rVV10, it lies 0.23 eV lower for the bound precursor, and that energy counts from it. No barrier to the layer's change was calculated."]}}, "SiO₂": {"note": "These take the layer as given, though r²SCAN+rVV10 doesn't show it to stay at 250 or 400 or 550 °C.", "cell": "1.45 nm², with 161 atoms in the slab and its layer, 1×1 k-points and a cutoff of 540 eV", "not_searched": ["The clean face's reaction O–H* + MoOCl₄ → O–MoCl₄(OH)* wasn't searched here."], "whole_molecule": {"held_by": "no bond or hydrogen bond, going by distances", "shortest_distances_Å": {"its Mo to the face's O": 2.7}, "height_of_its_Mo_above_the_undisturbed_layer's_highest_heavy_atom_Å": -2.1, "bader_charge_of_the_bound_molecule_e": -0.04, "binding_energy_eV": {"r²SCAN+rVV10": -1.05, "rev-vdW-DF2": -0.87, "optB88-vdW": -1.23, "HSE06-D3(BJ)": -1.09, "spread": "0.36 eV (34%)"}, "vibrations": "estimated", "desorption": {"log10_prefactor_per_second_at_400_C": 16.6, "log10_rate_constant_per_second": {"r²SCAN+rVV10": [7.9, 9.8, 11.1], "rev-vdW-DF2": [9.6, 11.2, 12.2], "optB88-vdW": [6.1, 8.5, 9.9], "HSE06-D3(BJ)": [7.4, 9.5, 10.8], "spread": [3.5, 2.7, 2.3]}}}, "fastest_reaction_by_r²SCAN+rVV10_at_400_C": {"equation": "O–H* + MoOCl₄ → O–MoOCl₃* + HCl", "sort": "exchange of its Cl with the face's O–H", "lengths_at_its_top_Å": {"O–H, parting": 1.18, "H–Cl, forming": 1.6, "Mo–O, forming": 1.99}, "barrier_eV": {"r²SCAN+rVV10": 0.81, "rev-vdW-DF2": 0.8, "optB88-vdW": 0.86, "HSE06-D3(BJ)": 0.85, "spread": "0.06 eV (7%)"}, "top_eV": {"r²SCAN+rVV10": -0.24, "rev-vdW-DF2": -0.06, "optB88-vdW": -0.37, "HSE06-D3(BJ)": -0.24, "spread": "0.31 eV (129%)"}, "reaction_energy_with_the_by_product_in_the_gas_eV": {"r²SCAN+rVV10": 0.19, "rev-vdW-DF2": 0.27, "optB88-vdW": 0.02, "HSE06-D3(BJ)": 0.02, "spread": "0.25 eV (132%)"}, "desorption_barrier_of_the_by_product_eV": {"r²SCAN+rVV10": 0.73, "rev-vdW-DF2": 0.66, "optB88-vdW": 0.72, "HSE06-D3(BJ)": 0.62, "spread": "0.11 eV (15%)"}, "vibrations": "calculated and from the clean face and estimated", "log10_prefactor_per_second_at_400_C": 11.8}, "log10_rate_of_the_fastest_reaction_per_site_per_second": {"r²SCAN+rVV10": [1.3, 0.9, 0.6], "rev-vdW-DF2": [-0.2, -0.3, -0.4], "optB88-vdW": [2.7, 1.9, 1.5], "HSE06-D3(BJ)": [1.6, 1.0, 0.7], "spread": [2.9, 2.2, 1.9]}, "other_reactions": [{"equation": "O–[C₅H₁₃O₂Si]* + MoOCl₄ → O–MoCl₄(O[C₅H₁₃O₂Si])*, where the inhibitor's group is in square brackets", "doubts": ["Some of these results are doubtful; see the notes after them."], "r²SCAN+rVV10": {"top_eV": 1.51, "reaction_energy_eV": 0.01}, "notes_on_the_results": {"doubts": ["At 400 °C its product mostly falls back.", "Its saddle wasn't followed down to the reactants and the products."]}}]}}, "comparison": {"about": "These are calculated steps on ideal slabs, and no forecast of whether or where a film grows, even where the methods agree. A rule that we built on such steps called 22 of 50 published cases of selective deposition rightly (44%), where always saying “no selectivity” gets 25. What follows comes from the same states as the rates above. The precursor's uptake is how often an empty site gains it for at least a second. Where the bound molecule stays that long, every collision is assumed to count, less any that a calculated saddle before that state turns back. Otherwise it's the collisions times the chance of its likeliest reaction that leaves its central atom there. It has a range where a product can fall back or carry that atom off, or where the whole molecule, if it ignored its neighbours, would fill most sites but leaves within a second, as the further step that uses that state up takes a second or no time. Where r²SCAN+rVV10 has a by-product leave within that second, its calculated exit is the further step, and gives no range. By our own criterion the inhibitor stays where a lone molecule takes the layer's form within 100 s at 100 Pa, and then can't return to the gas within a second. A form that loses an H to a metal, or an acidic one to a bare metallic nitride's N or a metal's adsorbed O (whose hop to the metal is assumed), stays instead unless it's over 0.2 eV uphill in free energy, with that H adsorbed or gone as H₂ at 0.1 Pa, and always where we lack the H's energy. The layer is then taken to be complete, unless heat removes one of its molecules, or takes one over the top of a scission on a metal (other than a β hydrogen's), within a second, which may only thin it, and the precursor then has no rate. Nor has it where a form that wouldn't last crosses such a top, or loses one of two fragments other than H, sooner than it returns to the gas. Otherwise, where no form stays the surface is taken to be clean, though a few molecules may still break there, and where only another form does, whose layer wasn't calculated, the precursor has no rate. A layer is full by our own cut-off on what a further molecule gains, and a missing molecule's site is as it was before the inhibitor came. Further bonds, cross-links and reactions of a molecule's leftover ligands are left out, and only a few sorts of loss were searched. A form that has given off a by-product is assumed not to return, though on a hydroxylated oxide it might, by taking a neighbouring OH's proton.", "the_inhibitor's_fate": {"Mo(110)": {"note": "These leave out a possible way of decomposing, which wasn't searched.", "r²SCAN+rVV10": ["thins or decomposes", "thins or decomposes", "thins or decomposes"], "rev-vdW-DF2": ["thins or decomposes", "thins or decomposes", "thins or decomposes"], "optB88-vdW": ["thins or decomposes", "thins or decomposes", "thins or decomposes"]}, "SiO₂": {"r²SCAN+rVV10": ["reacts too slowly to stay", "reacts too slowly to stay", "reacts too slowly to stay"], "rev-vdW-DF2": ["reacts too slowly to stay", "reacts too slowly to stay", "reacts too slowly to stay"], "optB88-vdW": ["stays", "stays", "reacts too slowly to stay"], "HSE06-D3(BJ)": ["reacts too slowly to stay", "reacts too slowly to stay", "reacts too slowly to stay"], "ωB97M-V": ["reacts too slowly to stay", "reacts too slowly to stay", "reacts too slowly to stay"]}}, "log10_of_the_precursor's_uptake_on_Mo(110)_over_that_on_SiO₂": {"without the inhibitor": {"r²SCAN+rVV10": [2.7, 3.1, 3.3], "rev-vdW-DF2": [3.6, 3.8, 3.8], "optB88-vdW": [2.4, 2.8, 3.0], "spread": [1.2, 1.0, 0.8]}}, "at_400_C": {"the inhibitor": "By r²SCAN+rVV10, on Mo(110) the inhibitor thins or decomposes, and on SiO₂ it reacts too slowly to stay. On Mo(110) heat breaks up a better-held molecule of the layer in very roughly 10^-7 s (C₅H₁₃O₂Si* → C₃H₇* + C₂H₆O₂Si*, +0.3 eV), though its fragments may rejoin. What that leaves can differ from the calculated gap. On Mo(110) the layer is of what a lone molecule went on to become (Si(nPr)(OMe)₃ → SiC₅H₁₃O₂* + CH₂O* + ½ H₂) after scission of one of its C–H bonds, which might not happen in a crowd. On SiO₂ the inhibitor would react in about 10^3.2 s, so a longer dose or a slightly lower barrier would leave some of it. By optB88-vdW, on SiO₂ it stays.", "without the inhibitor": "By r²SCAN+rVV10, on Mo(110) the precursor is taken up by reacting (MoOCl₄ → MoOCl₃* + Cl*), at about 10^4 s⁻¹. On Mo(110) DFT didn't search for a barrier on the way to that path's start, so the rate may be too high. On SiO₂ the precursor is taken up by reacting (O–H* + MoOCl₄ → O–MoOCl₃* + HCl), at about 10^1 s⁻¹. On SiO₂ that reaction may have an easier way than the one that is given, so the rate may be too low. Its calculated uptake is at least tenfold faster on Mo(110) by all 3 methods. It's over 1 s⁻¹ on both by all 3 methods."}}, "run_times": {"about": "Measured hours of all the calculations that this pair draws on, most of which other records share. A card is a GPU.", "programs": ["dft", "dft", "PET-MAD-S 1.6.0", "simple-dftd3 1.7"], "r²SCAN+rVV10": {"core_hours": 2063.29, "card_hours": 0.36}, "rev-vdW-DF2": {"core_hours": 176.29}, "optB88-vdW": {"core_hours": 151.12}, "HSE06-D3(BJ)": {"core_hours": 23.11, "card_hours": 0.18}, "ωB97M-V": {"core_hours": 4.19, "card_hours": 0.32}, "searches, and other runs": {"core_hours": 660.54, "card_hours": 0.21}}}